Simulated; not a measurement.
{"material": "P6₃/mmc NiAs(10-10) on Fm-3m VN(100)", "family": "joints between two conductors", "design": {"substrate": "VN", "film": "NiAs", "fit": 1}, "method": "One abrupt interface between two stoichiometric slabs in vacuum, at 0 K, with the film strained to the substrate. Indices are on the axes of each space group's standard setting. Each crystal was relaxed beforehand in r²SCAN+rVV10 in VASP. The learned potential PET-MAD ranked its faces and endings, and with D3 chose the arrangement, and but for magnetic metals and some other magnets set the film's thinning and inner displacements and each slab's far face, which DFT holds as they are. r²SCAN+rVV10 in our DFT code (PAW, 480 eV, dipole correction) relaxed up to 6 Å on each side of the interface, and the same atoms of each slab alone, for up to three pairs of endings. The values are those of the pair with the highest work of separation less the cost of its two cuts, which is the potential's less what the bare slabs gain in DFT.", "check_against_measurements": {"summary": "The works were compared with published values for 30 pairs. The 6 pairs of solid elements, whose values rest on estimated surface energies, were 0.27 J/m² off (root mean square), but the 24 of a metal on a carbide, nitride or boride, mostly measured as liquid drops and then raised by 28% (the median by which the solid metals' calculated surface energies exceed their liquids' measured surface tensions), were 1.3 J/m² too high on average, and their differences hardly beat predicting none (1.15 against 1.26 J/m²). The work functions of 41 faces, nearly all of elements, were 0.31 eV off, and 0.11 eV too low on average. Works between other compounds, and the distance, are unchecked. About a fifth of the library was added after this comparison: most of its magnets, ordered alloys and semimetals, every crystal of over 24 atoms, and those with Pr, Nd or a noble gas.", "properties": {"work of separation": {"bar": "missed, with an error in a change of 1.18 J/m², against a bar of 0.45 and 1.44 for predicting no change", "least_change_taken_as_resolved": "1.45 J/m²"}, "contact potential": {"bar": "missed, with an error in a change of 0.41 eV, against a bar of 0.30 and 0.82 for predicting no change", "least_change_taken_as_resolved": "0.45 eV"}}}, "warnings": ["VN is taken to have no magnetic order, and so has no spin here, whether or not r²SCAN would give it a moment.", "Nothing tests how far the two crystals would react in time, or whether this interface could be grown. Other faces, endings or oxygen contents can give very different values."], "substrate": {"formula": "VN", "space_group": "Fm-3m", "lattice_lengths_A": [4.099, 4.099, 4.099], "face": "(100)", "cells_in_the_ending": 1, "outer_planes_before_relaxing": "VN, VN at 2.0 Å", "on_the_relaxed_bare_face": "each element's outermost atom lies at a depth of 0.0 Å for N and 0.3 Å for V", "bare_work_function_eV": 3.72}, "film": {"formula": "NiAs", "space_group": "P6_3/mmc", "lattice_lengths_A": [3.593, 3.593, 4.999], "face": "(10-10)", "cells_in_the_ending": 1, "outer_planes_before_relaxing": "As, Ni₂ at 1.0 Å, As at 2.1 Å", "on_the_relaxed_bare_face": "each element's outermost atom lies at a depth of 0.0 Å for As and 1.0 Å for Ni", "note": "The lattice lengths are the unstrained crystal's, and the bare levels the strained film's.", "bare_work_function_eV": 5.05}, "fit": "5 cells of NiAs(10-10) on 11 of VN(100), with [2-423] along [01-2], in 92.4 Å² and 212 atoms; the film is strained by +4.8% and −1.8% in the plane and −1.3% along its normal", "values": {"work_of_separation_J_per_m2": 1.11, "shortest_distance_across_A": 2.55, "contact_potential_eV": 1.33}, "standard_errors": {}, "definitions": {"work_of_separation_J_per_m2": "The energy to part the interface into two relaxed slabs, with the film still strained.", "shortest_distance_across_A": "The shortest distance between an atom of the substrate and one of the film.", "contact_potential_eV": "The film's work function less the substrate's, on the bare faces that join."}, "search": ["the learned potential PET-MAD, with D3's dispersion, relaxed 32 placings, and has a work of separation of 1.43 J/m² for this one", "VN ends, before relaxing and in one cell of its face, in VN, VN at 2.0 Å", "NiAs ends, before relaxing and in one cell of its face, in As, Ni₂ at 1.0 Å, As at 2.1 Å"], "other_endings": [], "bonding": "shortest distance across 2.55 Å (As–V, the film's atom first); contacts within 1.17 times their covalent radii and 0.7 Å of both atoms' shortest: As–V 6.5 per nm² at 2.55–2.95 Å", "structure": {"cell_A": [[2.899, 8.696, 0.0], [-8.696, 5.797, 0.0], [0.0, 0.0, 38.4]], "symbols": "V N V N V N V N V N V N V N V N V N V N V N V N V N V N V N V N V N V N V N V N V N V N V N V N V N V N V N V N V N V N V N V N V N V N V N V N V N V N V N V N V N V N V N V N V N V N V N V N V N V N V N V N V N V N V N V N V N V N V N V N V N V N V N V N V N V N As Ni Ni As As Ni Ni As As Ni Ni As As Ni Ni As As Ni Ni As As Ni Ni As As Ni Ni As As Ni Ni As As Ni Ni As As Ni Ni As As Ni Ni As As Ni Ni As As Ni Ni As As Ni Ni As As Ni Ni As As Ni Ni As As Ni Ni As As Ni Ni As As Ni Ni As As Ni Ni As", "substrate_atoms": 132, "positions_from_the_learned_potential_A": [[-4.35, 7.25, 7.62], [-5.79, 8.7, 7.37], [-5.8, 5.79, 9.42], [-4.34, 7.24, 9.53], [-4.35, 7.25, 11.57], [-5.8, 5.8, 11.57], [-5.78, 6.09, 13.5], [-4.26, 7.33, 13.61], [-4.21, 7.3, 15.76], [-5.76, 5.96, 15.59], [-5.85, 5.83, 17.64], [-4.35, 7.31, 17.67], [-4.35, 10.15, 7.62], [-5.79, 11.6, 7.37], [-5.8, 8.69, 9.42], [-4.34, 10.14, 9.53], [-4.35, 10.15, 11.57], [-5.8, 8.7, 11.57], [-5.77, 8.7, 13.52], [-4.38, 10.26, 13.62], [-4.46, 10.28, 15.75], [-5.78, 8.75, 15.64], [-5.81, 8.88, 17.56], [-4.33, 10.21, 17.74], [-4.35, 13.05, 7.62], [-8.69, 5.8, 7.37], [-5.8, 11.59, 9.42], [-4.34, 13.04, 9.53], [-4.35, 13.04, 11.57], [-5.8, 11.6, 11.57], [-5.77, 11.85, 13.5], [-4.29, 13.15, 13.61], [-4.23, 13.21, 15.74], [-5.74, 11.75, 15.61], [-5.78, 11.61, 17.66], [-4.38, 13.14, 17.73], [-1.45, 4.35, 7.62], [-2.89, 5.8, 7.37], [-2.9, 2.9, 9.42], [-1.45, 4.35, 9.53], [-1.45, 4.35, 11.57], [-2.9, 2.9, 11.57], [-3.07, 2.97, 13.53], [-1.5, 4.33, 13.65], [-1.46, 4.24, 15.79], [-2.97, 2.94, 15.65], [-2.86, 2.8, 17.67], [-1.53, 4.38, 17.75], [-1.45, 7.25, 7.62], [-2.89, 8.7, 7.37], [-2.9, 5.79, 9.42], [-1.45, 7.24, 9.53], [-1.45, 7.25, 11.57], [-2.9, 5.8, 11.57], [-2.74, 5.86, 13.51], [-1.43, 7.34, 13.63], [-1.5, 7.38, 15.75], [-2.86, 5.82, 15.64], [-2.85, 5.92, 17.57], [-1.39, 7.27, 17.79], [-1.45, 10.15, 7.62], [-2.89, 11.6, 7.37], [-2.9, 8.69, 9.42], [-1.45, 10.14, 9.53], [-1.45, 10.15, 11.57], [-2.9, 8.7, 11.57], [-2.93, 8.92, 13.5], [-1.41, 10.15, 13.63], [-1.41, 10.07, 15.77], [-2.94, 8.81, 15.62], [-2.82, 8.65, 17.66], [-1.51, 10.2, 17.7], [-4.35, 4.35, 7.62], [-5.79, 5.8, 7.37], [-2.9, 11.59, 9.42], [-4.34, 4.35, 9.53], [-4.35, 4.35, 11.57], [-2.9, 11.6, 11.57], [-2.79, 11.66, 13.52], [-4.35, 4.48, 13.62], [-4.46, 4.47, 15.76], [-2.89, 11.65, 15.63], [-3.01, 11.75, 17.56], [-4.35, 4.4, 17.69], [-7.25, 7.25, 7.62], [0.0, 2.9, 7.37], [-5.8, 14.49, 9.42], [-7.24, 7.24, 9.53], [-7.25, 7.25, 11.57], [0.0, 0.0, 11.57], [2.8, 8.72, 13.52], [-7.31, 7.33, 13.62], [-7.27, 7.26, 15.76], [-0.03, 0.06, 15.63], [-8.59, 5.93, 17.56], [-7.23, 7.38, 17.75], [-7.25, 10.15, 7.62], [0.0, 5.8, 7.37], [0.0, 2.9, 9.42], [-7.24, 10.14, 9.53], [1.45, 4.35, 11.57], [0.0, 2.9, 11.57], [0.03, 3.1, 13.52], [-7.2, 10.23, 13.62], [-7.14, 10.3, 15.74], [0.08, 3.0, 15.64], [-0.04, 3.01, 17.69], [1.46, 4.45, 17.72], [1.45, 7.25, 7.62], [0.0, 8.7, 7.37], [0.0, 5.79, 9.42], [1.45, 7.24, 9.53], [1.45, 7.25, 11.57], [0.0, 5.8, 11.57], [-0.11, 5.77, 13.52], [1.4, 7.24, 13.63], [1.44, 7.19, 15.78], [-0.05, 5.83, 15.64], [-0.06, 5.8, 17.56], [1.42, 7.32, 17.67], [-1.45, 1.45, 7.62], [-2.89, 2.9, 7.37], [0.0, 8.69, 9.42], [-1.45, 1.45, 9.53], [-1.45, 1.45, 11.57], [0.0, 8.7, 11.57], [0.18, 8.75, 13.51], [-1.45, 1.55, 13.63], [-1.41, 1.65, 15.76], [0.07, 8.74, 15.64], [-0.06, 8.76, 17.58], [-1.4, 1.46, 17.74], [-0.03, 7.29, 31.03], [-0.81, 5.12, 30.01], [-2.15, 7.15, 30.01], [-4.38, 7.01, 29.28], [-1.48, 6.14, 28.02], [-2.2, 3.96, 27.1], [-3.65, 6.0, 27.1], [-2.93, 8.17, 26.12], [-0.03, 7.3, 25.05], [-0.76, 5.13, 24.04], [-2.19, 7.16, 24.05], [-4.38, 7.01, 23.14], [-1.47, 6.22, 21.91], [0.73, 6.25, 21.09], [-0.79, 8.35, 21.1], [-2.97, 8.29, 20.17], [-2.93, 11.35, 31.03], [-3.71, 9.18, 30.01], [-5.04, 11.21, 30.01], [1.42, 5.27, 29.28], [-4.37, 10.2, 28.02], [-5.1, 8.02, 27.1], [-6.55, 10.06, 27.1], [-5.82, 12.23, 26.12], [-2.93, 11.36, 25.05], [-3.65, 9.19, 24.06], [-5.1, 11.21, 24.07], [1.41, 5.28, 23.14], [-4.38, 10.2, 21.92], [-2.16, 10.4, 21.19], [-3.65, 12.38, 21.13], [-5.79, 12.11, 20.15], [-0.03, 0.91, 31.03], [2.09, 7.44, 30.01], [0.75, 9.47, 30.01], [-1.48, 9.32, 29.28], [1.42, 8.46, 28.02], [0.7, 6.28, 27.1], [-0.75, 8.32, 27.1], [-0.03, 10.49, 26.12], [-0.03, 0.92, 25.05], [2.14, 7.44, 24.05], [0.71, 9.47, 24.05], [-1.46, 9.32, 23.15], [1.41, 8.39, 21.91], [-7.99, 5.66, 21.1], [-0.87, 1.86, 21.19], [-2.98, 1.99, 20.17], [-2.93, 4.97, 31.03], [-3.71, 2.8, 30.01], [-5.04, 4.83, 30.01], [-4.38, 13.38, 29.28], [-4.37, 3.82, 28.02], [-2.2, 10.34, 27.1], [-3.65, 12.38, 27.1], [-5.82, 5.85, 26.12], [-2.93, 4.98, 25.05], [-3.66, 2.81, 24.06], [-5.09, 4.84, 24.07], [-4.37, 13.39, 23.14], [-4.34, 3.87, 21.92], [-2.08, 4.04, 21.19], [-3.65, 6.04, 21.11], [-5.81, 5.85, 20.16], [-5.83, 9.03, 31.03], [-6.61, 6.86, 30.01], [0.75, 3.09, 30.01], [-1.48, 2.95, 29.28], [-7.27, 7.88, 28.02], [-8.0, 5.7, 27.1], [-0.75, 1.95, 27.1], [-0.03, 4.11, 26.12], [-5.82, 9.04, 25.05], [-6.55, 6.86, 24.07], [0.71, 3.1, 24.07], [-1.48, 2.95, 23.16], [-7.31, 7.83, 21.92], [-5.1, 8.02, 21.14], [-6.59, 10.0, 21.18], [0.04, 3.89, 20.18]], "relaxed_positions_A": [[-4.35, 7.25, 7.62], [-5.79, 8.7, 7.37], [-5.8, 5.79, 9.42], [-4.34, 7.24, 9.53], [-4.35, 7.25, 11.57], [-5.8, 5.8, 11.57], [-5.77, 6.03, 13.52], [-4.24, 7.28, 13.6], [-4.15, 7.26, 15.74], [-5.75, 5.9, 15.61], [-5.9, 5.78, 17.65], [-4.34, 7.25, 17.67], [-4.35, 10.15, 7.62], [-5.79, 11.6, 7.37], [-5.8, 8.69, 9.42], [-4.34, 10.14, 9.53], [-4.35, 10.15, 11.57], [-5.8, 8.7, 11.57], [-5.84, 8.57, 13.53], [-4.41, 10.18, 13.61], [-4.46, 10.2, 15.77], [-5.79, 8.68, 15.65], [-5.86, 8.81, 17.58], [-4.34, 10.1, 17.8], [-4.35, 13.05, 7.62], [-8.69, 5.8, 7.37], [-5.8, 11.59, 9.42], [-4.34, 13.04, 9.53], [-4.35, 13.04, 11.57], [-5.8, 11.6, 11.57], [-5.82, 11.7, 13.52], [-4.32, 13.07, 13.62], [-4.22, 13.11, 15.73], [-5.74, 11.66, 15.65], [-5.62, 11.67, 17.7], [-4.35, 13.11, 17.78], [-1.45, 4.35, 7.62], [-2.89, 5.8, 7.37], [-2.9, 2.9, 9.42], [-1.45, 4.35, 9.53], [-1.45, 4.35, 11.57], [-2.9, 2.9, 11.57], [-3.11, 2.87, 13.52], [-1.49, 4.19, 13.62], [-1.5, 4.12, 15.75], [-3.01, 2.87, 15.63], [-2.88, 2.7, 17.68], [-1.51, 4.28, 17.67], [-1.45, 7.25, 7.62], [-2.89, 8.7, 7.37], [-2.9, 5.79, 9.42], [-1.45, 7.24, 9.53], [-1.45, 7.25, 11.57], [-2.9, 5.8, 11.57], [-2.68, 5.77, 13.55], [-1.45, 7.32, 13.64], [-1.58, 7.26, 15.75], [-2.89, 5.7, 15.61], [-2.85, 5.89, 17.56], [-1.41, 7.17, 17.8], [-1.45, 10.15, 7.62], [-2.89, 11.6, 7.37], [-2.9, 8.69, 9.42], [-1.45, 10.14, 9.53], [-1.45, 10.15, 11.57], [-2.9, 8.7, 11.57], [-2.92, 8.86, 13.52], [-1.43, 10.08, 13.64], [-1.39, 10.04, 15.8], [-2.92, 8.77, 15.64], [-2.8, 8.7, 17.69], [-1.5, 10.15, 17.82], [-4.35, 4.35, 7.62], [-5.79, 5.8, 7.37], [-2.9, 11.59, 9.42], [-4.34, 4.35, 9.53], [-4.35, 4.35, 11.57], [-2.9, 11.6, 11.57], [-2.82, 11.58, 13.56], [-4.37, 4.43, 13.6], [-4.53, 4.39, 15.72], [-2.9, 11.53, 15.65], [-2.99, 11.6, 17.58], [-4.37, 4.35, 17.66], [-7.25, 7.25, 7.62], [0.0, 2.9, 7.37], [-5.8, 14.49, 9.42], [-7.24, 7.24, 9.53], [-7.25, 7.25, 11.57], [0.0, 0.0, 11.57], [2.78, 8.6, 13.53], [-7.33, 7.21, 13.65], [-7.24, 7.17, 15.8], [-0.03, -0.02, 15.68], [-8.72, 5.88, 17.61], [-7.23, 7.29, 17.84], [-7.25, 10.15, 7.62], [0.0, 5.8, 7.37], [0.0, 2.9, 9.42], [-7.24, 10.14, 9.53], [1.45, 4.35, 11.57], [0.0, 2.9, 11.57], [0.01, 2.84, 13.58], [-7.27, 10.13, 13.6], [-7.19, 10.25, 15.67], [0.08, 2.9, 15.69], [-0.02, 2.8, 17.68], [1.49, 4.37, 17.69], [1.45, 7.25, 7.62], [0.0, 8.7, 7.37], [0.0, 5.79, 9.42], [1.45, 7.24, 9.53], [1.45, 7.25, 11.57], [0.0, 5.8, 11.57], [-0.22, 5.7, 13.54], [1.4, 7.13, 13.65], [1.43, 7.05, 15.78], [-0.09, 5.75, 15.62], [0.12, 5.74, 17.6], [1.45, 7.25, 17.76], [-1.45, 1.45, 7.62], [-2.89, 2.9, 7.37], [0.0, 8.69, 9.42], [-1.45, 1.45, 9.53], [-1.45, 1.45, 11.57], [0.0, 8.7, 11.57], [0.18, 8.6, 13.54], [-1.48, 1.45, 13.65], [-1.45, 1.57, 15.79], [0.02, 8.64, 15.68], [-0.1, 8.61, 17.62], [-1.48, 1.36, 17.83], [0.02, 7.4, 31.04], [-0.76, 5.23, 30.02], [-2.1, 7.26, 30.02], [-4.33, 7.12, 29.29], [-1.43, 6.25, 28.03], [-2.15, 4.07, 27.11], [-3.61, 6.11, 27.11], [-2.88, 8.28, 26.13], [0.02, 7.41, 25.06], [-0.72, 5.24, 24.07], [-2.14, 7.28, 24.07], [-4.32, 7.12, 23.16], [-1.4, 6.33, 21.92], [0.8, 6.4, 21.08], [-0.72, 8.49, 21.12], [-2.9, 8.36, 20.22], [-2.88, 11.46, 31.04], [-3.66, 9.29, 30.02], [-5.0, 11.32, 30.02], [1.46, 5.38, 29.29], [-4.33, 10.31, 28.03], [-5.05, 8.13, 27.11], [-6.5, 10.17, 27.11], [-5.78, 12.34, 26.13], [-2.88, 11.47, 25.06], [-3.61, 9.3, 24.09], [-5.07, 11.32, 24.08], [1.44, 5.4, 23.14], [-4.36, 10.3, 21.93], [-2.15, 10.48, 21.21], [-3.61, 12.49, 21.18], [-5.72, 12.17, 20.21], [0.02, 1.02, 31.04], [2.13, 7.55, 30.02], [0.8, 9.58, 30.02], [-1.43, 9.43, 29.29], [1.47, 8.57, 28.03], [0.75, 6.39, 27.11], [-0.71, 8.43, 27.11], [0.02, 10.6, 26.13], [0.02, 1.03, 25.06], [2.19, 7.56, 24.06], [0.75, 9.58, 24.07], [-1.42, 9.44, 23.17], [1.47, 8.55, 21.9], [-7.93, 5.78, 21.13], [-0.79, 2.02, 21.12], [-2.95, 2.13, 20.22], [-2.88, 5.08, 31.04], [-3.66, 2.91, 30.02], [-5.0, 4.94, 30.02], [-4.33, 13.49, 29.29], [-4.33, 3.93, 28.03], [-2.15, 10.45, 27.11], [-3.61, 12.49, 27.11], [-5.78, 5.96, 26.13], [-2.88, 5.09, 25.06], [-3.6, 2.93, 24.08], [-5.05, 4.95, 24.09], [-4.33, 13.5, 23.17], [-4.3, 3.98, 21.92], [-2.05, 4.16, 21.21], [-3.59, 6.15, 21.12], [-5.76, 5.92, 20.2], [-5.78, 9.14, 31.04], [-6.56, 6.97, 30.02], [0.8, 3.2, 30.02], [-1.43, 3.06, 29.29], [-7.23, 7.99, 28.03], [-7.95, 5.81, 27.11], [-0.71, 2.06, 27.11], [0.02, 4.22, 26.13], [-5.78, 9.15, 25.06], [-6.52, 6.97, 24.07], [0.75, 3.2, 24.08], [-1.41, 3.04, 23.15], [-7.26, 7.95, 21.92], [-5.06, 8.11, 21.15], [-6.58, 10.1, 21.18], [0.02, 4.17, 20.1]], "largest_force_eV_per_A": 0.093}, "run_times": ["structure search with the learned potential PET-MAD and D3 (212 atoms): 524 s on 16 vCPUs (AMD EPYC).", "r²SCAN+rVV10 relaxation of a slab in our DFT code, 4 runs (80 to 212 atoms): 185 to 2,258 s each on 16 vCPUs (Intel Xeon).", "r²SCAN+rVV10 single point of a slab in our DFT code (212 atoms): 375 s on 60 vCPUs (Intel Xeon).", "r²SCAN+rVV10 single point of a slab in our DFT code, 2 runs (80 to 132 atoms): 168 to 224 s each on 16 vCPUs (Intel Xeon)."]}